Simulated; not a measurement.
{"formula": "Cs2Li2BaBr6", "space_group": "C2/m", "property": "electric field gradients and quadrupole couplings", "method": {"name": "r²SCAN+rVV10", "program": "dft", "known_error": "In our tests on 74 crystals, 83 quadrupole couplings of various elements lay typically 10% from the measured ones, and within 25% four times in five, though small ones can be far off."}, "notes": ["The gradients are for atoms at rest. Vzz is the tensor's principal value of largest size. A coupling is the size of eQVzz/h, for the isotope's tabulated quadrupole moment Q (Stone, IAEA, INDC(NDS)-0833, 2021). A site's number counts its element's sites in the structure's order.", "The remaining notes are on the crystal's structure and ground state.", "The gap of a halide in r²SCAN+rVV10 is typically 25 to 35% too narrow, by our tests."], "values": {"sites": {"Cs": {"Vzz_1e21_V_per_m2": -2.35, "asymmetry": 0.4, "isotope": "133Cs", "quadrupole_coupling_size_MHz": 0.195, "highest_NQR_line_MHz": 0.041}, "Li": {"Vzz_1e21_V_per_m2": 0.23, "asymmetry": 0.12, "isotope": "7Li", "quadrupole_coupling_size_MHz": 0.227, "highest_NQR_line_MHz": 0.114}, "Ba": {"Vzz_1e21_V_per_m2": -6.53, "asymmetry": 0.27, "isotope": "137Ba", "quadrupole_coupling_size_MHz": 37.3, "highest_NQR_line_MHz": 18.9}, "Br1": {"Vzz_1e21_V_per_m2": 6.02, "asymmetry": 0.07, "Vzz_axis": "towards a neighbouring Li", "isotope": "79Br", "quadrupole_coupling_size_MHz": 44.9, "highest_NQR_line_MHz": 22.5}, "Br2": {"Vzz_1e21_V_per_m2": -2.92, "asymmetry": 0.67, "Vzz_axis": "at 84° to its shortest bond (to Li)", "isotope": "79Br", "quadrupole_coupling_size_MHz": 21.8, "highest_NQR_line_MHz": 11.7}}}, "structure": {"cell": {"a": 13.78, "b": 7.979, "c": 8.596, "beta": 116.14}, "sites": [["Cs", "4i", 0.2148, 0, 0.686], ["Li", "4i", 0.4452, 0, 0.2713], ["Ba", "2a", 0, 0, 0], ["Br", "4i", 0.2529, 0, 0.1317], ["Br", "8j", 0.0531, 0.253, 0.3136]], "relaxed_in": "r²SCAN+rVV10", "starting_structure": "a calculated one from the Alexandria database"}, "ground_state": {"method": "r²SCAN+rVV10", "program": "dft", "energy_above_hull_meV_per_atom": 88, "magnetic_order": "none"}, "notes_on_the_results": {"notes": ["By Löwdin's projections, Br1's p orbital along the axis of Vzz holds 1.83 electrons, and the two across it 1.88 each on average; Br2's p orbital along the axis of Vzz holds 1.86 electrons, and the two across it 1.85 each on average. These counts move charge from anions to cations, so they compare only between sites with like neighbours, and to about 0.03 electron. In our tests an imbalance of under 0.2 electron followed the gradient poorly."]}, "run_times": {"this_property": ["r²SCAN+rVV10 single point with electric field gradients (11 atoms, 96 k-points): 14 s on 16 vCPUs (Intel Xeon).", "r²SCAN+rVV10 single point (11 atoms, 96 k-points): 16 s on 16 vCPUs (Intel Xeon).", "Together these used 8.0 vCPU-minutes."]}}